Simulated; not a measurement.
{"formula": "BeBr2", "space_group": "Ibam", "property": "relaxed structure and ground state", "method": {"name": "r²SCAN+D4", "program": "dft", "in_general": "The crystal is relaxed with density functional theory in a plane-wave PAW code, using r²SCAN+D4, with spin. That is r²SCAN, a meta-GGA functional, with the D4 correction for dispersion forces. DFT starts from a learned potential's guess (PET-MAD or PET-OMat) where that lies near the starting structure, and from the starting structure too where the guess goes far. A few collinear magnetic orders are tried wherever a moment survives, and the relaxation keeps the starting symmetry unless such an order lowers it. All this is at 0 K, for perfectly ordered crystals, without zero-point energy, spin–orbit coupling or a Hubbard U. D4 adds an attraction between pairs of atoms, whose strength goes by their elements, their numbers of neighbours and their estimated charges, and a term for triples. For many elements the pairs' strength can change abruptly with the number of neighbours, which put steps of up to 40 meV per atom in the energies of their measured crystals as we scaled the cells. Such steps turned up with Be, Na, Mg, K, Ca, Cr, Mn, Fe, Co, Ni, Rb, Sr, Tc, Ru, Pd, In, Sn, Cs, Ba, Eu, Re, Os, Tl and Pb, though seldom with some of them. Smaller ones, of up to about 7 meV per atom, also turned up with some of the other elements, most often Mo and W."}, "notes": ["The dispersion term of r²SCAN+D4 can change abruptly with an atom's number of neighbours. As we scaled measured crystals' cells, this put steps of up to 23 meV per atom in the energies of some with Be. We didn't check this crystal or its elements' references for such a step. One could make its cell and energy wrong."], "structure": {"cell": {"a": 5.584, "b": 10.495, "c": 5.532}, "sites": [["Be", "4a", 0, 0, 0.25], ["Br", "8j", 0.2146, 0.1145, 0]], "relaxed_in": "r²SCAN+D4", "starting_structure": "a measured one from the Crystallography Open Database", "before_relaxation": {"space_group": "Ibam", "cell": {"a": 5.569, "b": 10.405, "c": 5.543}, "sites": [["Be", "4a", 0, 0, 0.25], ["Br", "8j", 0.2142, 0.115, 0]]}}, "values": {"volume_Å3_per_atom": 27.02, "density_g_per_cm3": 3.46, "formation_energy_eV_per_atom": -1.152, "band_gap_eV": 6.01, "least_direct_gap_eV": 6.21, "magnetic_order": "none"}, "measured": ["Measured at an unlisted temperature: a = 5.569 Å, b = 10.405 Å and c = 5.543 Å (Zhurnal Neorganicheskoi Khimii 45, 1619, 2000; COD 1526850). The relaxed volume is 0.9% larger. In the measured cell, the relaxed fractional coordinates put every atom within 0.01 Å of its measured place."], "notes_on_the_results": {"notes": ["Relaxed BeBr₂: space group Ibam, 6 atoms in the primitive cell, 27.02 Å³ per atom, 3.46 g/cm³", "Neighbours: Be has 4 Br at 2.19 Å [BeBr₄ tetrahedron, angles 102 to 114°]. Br has 2 Be at 2.19 Å (78° apart). The shortest Be–Be distance is 2.77 Å.", "The strongest bonds, judged by their lengths, form chains, and the shortest contact between those is Br–Br at 3.99 Å.", "Formation energy: −1.152 eV per atom, from hcp Be (space group P6_3/mmc) and solid Br₂ (space group Cmce).", "Magnetism: no moments survive from a start with parallel spins.", "Band gap (r²SCAN+D4): 6.01 eV, indirect, from a point near k = (0.54, 0, 0) to Γ. The least direct gap is 6.21 eV, at Γ. Here k is in the reciprocal axes of the conventional cell."]}, "run_times": {"this_calculation": ["r²SCAN+D4 single point (6 atoms, 72 k-points, spin-polarised): 5 s on 4 vCPUs (AMD EPYC).", "r²SCAN+D4 relaxation, 2 runs (6 atoms): 7 s (72 k-points, 8 steps) and 7 s (245 k-points, 2 steps) on 4 vCPUs (AMD EPYC).", "r²SCAN+D4 single point with band energies, 2 runs (6 atoms, 72 k-points): 4 s (bands at 11 k-points) and 6 s (bands at 81 k-points) on 4 vCPUs (AMD EPYC).", "Together these used 1.9 vCPU-minutes."]}}